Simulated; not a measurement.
{"material": "SbI₃ on phosphorene", "family": "stacked monolayers of unlike semiconductors", "design": {"first": "phosphorene", "second": "SbI3"}, "what": "The band offsets of one monolayer on another. The barrier for an electron is the second sheet's conduction edge less the first's, and for a hole the first's valence edge less the second's. Where a sheet's two faces are of different elements, the one named last faces the other sheet. A polar sheet's free structure may be given either way up. No sheet's stability was tested. Structures are Cartesian, in Å.", "method": "Each free sheet is relaxed in r²SCAN+rVV10 within its structure type, after a rough relaxation in PBEsol. Its band edges against the vacuum are HSE06's, with r²SCAN's shift by spin–orbit coupling. A slightly strained common cell, relaxed in r²SCAN+rVV10, adds the dipole that joining makes. It stands for a twisted or incommensurate stack, on which the spacing and binding depend. The sheets' mixing of states and screening of each other are left out, as are excitons, and an alloy is one ordered cell. All is in VASP, without spin polarisation.", "check_against_measurements": {"summary": "No barrier for electrons was scored against a measurement in this family. Five between dichalcogenides of Mo, W or Pt were missed by 0.07 eV on average (Baranowski 2017, Li 2021, Catanzaro 2023, Zhao 2024, Zhang 2025). The one that was found for another sheet, from MoS₂ into BN, is converted from two measurements for holes that disagree (Xing 2020, Huberich 2026), and the calculation is 1.3 eV under their mean. The barrier for holes failed its check, mostly through doubtful measurements that it missed by up to 2.8 eV, as from WSe₂ into SnS₂ (Zribi 2019). It was 0.4 to 0.5 eV too small into BN from three dichalcogenides (Ulstrup 2019, Sushko 2020, Magorrian 2022), and 0.4 too large from MoSe₂ into PbI₂ (Xiao 2020). From WS₂ into GaS it is 0.97 eV, against 0.58 for stoichiometric GaS and 0.92 for a sulphur-poor film (Lu 2021). The least change below is a guess from those misses. No binding energy was checked.", "properties": {"barrier for electrons": {"bar": "unchecked", "least_change_taken_as_resolved": "0.6 eV"}}, "failed": {"barrier for holes": "an error in a change of 1.12 eV, against a bar of 0.35 and 1.07 for predicting no change, mostly through three doubtful measurements among nine"}}, "caution": "Some of these results are doubtful; see the notes after them.", "first": {"name": "phosphorene", "formula": "P", "structure_type": "puckered, like black phosphorus", "edges_against_the_facing_vacuum_eV": {"r2SCAN": {"valence": -5.189, "conduction": -4.121}, "HSE06": {"valence": -5.442, "conduction": -3.887}, "HSE06_with_spin_orbit_shift": {"valence": -5.441, "conduction": -3.887}}, "edges_in_this_cell's_zone": ["0.09 Å⁻¹ from Γ", "Γ"], "gap_eV": 1.554, "least_direct_gap_eV": 1.555, "vacuum_rise_from_far_to_facing_side_eV": 0.0, "before_relaxing": {"symbols": ["P", "P", "P", "P"], "cell": [[3.2956, 0.0, 0.0], [0.0, 4.5368, 0.0], [0.0, 0.0, 16.0972]], "positions": [[0.0, 0.362944, 9.0972], [1.6478, 1.905456, 9.0972], [1.6478, 2.631344, 7.0], [0.0, -0.362944, 7.0]]}, "relaxed": {"symbols": ["P", "P", "P", "P"], "cell": [[3.280529, 0.0, 0.0], [0.0, 4.582374, 0.0], [0.0, 0.0, 16.082284]], "positions": [[0.0, 0.414175, 9.082284], [1.640265, 1.877012, 9.082284], [1.640265, 2.705361, 7.0], [0.0, 4.168199, 7.0]]}}, "second": {"name": "SbI3", "formula": "SbI3", "structure_type": "a honeycomb of octahedra, like BiI₃", "edges_against_the_facing_vacuum_eV": {"r2SCAN": {"valence": -6.303, "conduction": -3.848}, "HSE06": {"valence": -6.57, "conduction": -3.783}, "HSE06_with_spin_orbit_shift": {"valence": -6.431, "conduction": -4.015}}, "edges_in_this_cell's_zone": ["0.33 Å⁻¹ from Γ", "Γ"], "gap_eV": 2.416, "least_direct_gap_eV": 2.592, "vacuum_rise_from_far_to_facing_side_eV": 0.0, "before_relaxing": {"symbols": ["I", "I", "I", "Sb", "I", "I", "Sb", "I"], "cell": [[7.034205, 0.0, 0.0], [-3.517102, 6.0918, 0.0], [0.0, 0.0, 17.204883]], "positions": [[1.172367, 2.0306, 7.0], [2.344735, 0.0, 10.204883], [4.68947, -0.0, 7.0], [0.0, 4.0612, 8.602441], [2.344735, 4.0612, 10.204883], [-2.344735, 4.0612, 7.0], [3.517102, 2.0306, 8.602441], [-1.172367, 2.0306, 10.204883]]}, "relaxed": {"symbols": ["I", "I", "I", "Sb", "I", "I", "Sb", "I"], "cell": [[7.439989, 0.0, 0.0], [-3.719994, 6.443219, 0.0], [0.0, 0.0, 17.555142]], "positions": [[1.267696, 2.195714, 7.0], [2.535392, 0.0, 10.555142], [4.904597, 0.0, 7.0], [0.0, 4.295479, 8.777571], [2.452298, 4.247505, 10.555142], [-2.452298, 4.247505, 7.0], [3.719994, 2.14774, 8.777571], [-1.267696, 2.195714, 10.555142]]}}, "alignment": "type II, with electrons in SbI₃ and holes in phosphorene, 1.37 eV apart", "barriers_from_first_into_second_eV": {"electron": -0.188, "hole": 1.05}, "stack": {"principal_strains": [[0.0242, -0.0242], [0.026, -0.0225]], "spacing_A": 3.615, "rigid_binding_meV_per_A2": 13.51, "rise_of_second_sheet_by_the_dipole_eV": -0.06, "before_relaxing": {"symbols": ["P", "P", "P", "P", "P", "P", "P", "P", "P", "P", "P", "P", "P", "P", "P", "P", "P", "P", "P", "P", "P", "P", "P", "P", "P", "P", "P", "P", "P", "P", "P", "P", "P", "P", "P", "P", "P", "P", "P", "P", "P", "P", "P", "P", "P", "P", "P", "P", "P", "P", "P", "P", "P", "P", "P", "P", "P", "P", "P", "P", "P", "P", "P", "P", "I", "I", "I", "Sb", "I", "I", "Sb", "I", "I", "I", "I", "Sb", "I", "I", "Sb", "I", "I", "I", "I", "Sb", "I", "I", "Sb", "I", "I", "I", "I", "Sb", "I", "I", "Sb", "I", "I", "I", "I", "Sb", "I", "I", "Sb", "I"], "cell": [[13.170227, 0.0, 0.0], [-6.091984, 18.252244, 0.0], [0.0, 0.0, 23.183426]], "positions": [[10.493697, 1.972208, 9.082284], [8.340591, 2.02047, 9.082284], [7.803085, 1.401827, 7.0], [1.965771, 17.420801, 7.0], [8.085921, 4.253739, 9.082284], [5.932815, 4.302001, 9.082284], [5.395309, 3.683357, 7.0], [5.649979, 1.450087, 7.0], [5.112472, 0.831443, 9.082284], [2.959366, 0.879705, 9.082284], [2.42186, 0.261062, 7.0], [-3.415454, 16.280036, 7.0], [8.651594, 9.957565, 9.082284], [6.498487, 10.005827, 9.082284], [5.960981, 9.387184, 7.0], [6.215651, 7.153914, 7.0], [5.678145, 6.53527, 9.082284], [3.525038, 6.583531, 9.082284], [2.987532, 5.964888, 7.0], [3.242202, 3.731618, 7.0], [2.704696, 3.112974, 9.082284], [0.551589, 3.161236, 9.082284], [0.014083, 2.542592, 7.0], [0.268753, 0.309322, 7.0], [6.80949, 17.942922, 9.082284], [4.656384, 17.991184, 9.082284], [4.118878, 17.372541, 7.0], [4.373548, 15.13927, 7.0], [6.243817, 12.239096, 9.082284], [4.090711, 12.287358, 9.082284], [3.553205, 11.668714, 7.0], [3.807875, 9.435444, 7.0], [3.270368, 8.8168, 9.082284], [1.117262, 8.865062, 9.082284], [0.579756, 8.246419, 7.0], [0.834426, 6.013148, 7.0], [0.296919, 5.394504, 9.082284], [11.31404, 5.442766, 9.082284], [10.776534, 4.824123, 7.0], [11.031204, 2.590853, 7.0], [3.836041, 14.520626, 9.082284], [1.682935, 14.568888, 9.082284], [1.145429, 13.950245, 7.0], [1.400099, 11.716975, 7.0], [0.862592, 11.098331, 9.082284], [-1.290514, 11.146592, 9.082284], [-1.82802, 10.527949, 7.0], [-1.57335, 8.294679, 7.0], [-2.110857, 7.676035, 9.082284], [8.906264, 7.724297, 9.082284], [8.368758, 7.105653, 7.0], [8.623428, 4.872383, 7.0], [1.428265, 16.802157, 9.082284], [-0.724842, 16.850419, 9.082284], [-1.262348, 16.231775, 7.0], [-1.007678, 13.998505, 7.0], [-1.545184, 13.379861, 9.082284], [-3.698291, 13.428123, 9.082284], [-4.235797, 12.80948, 7.0], [9.1891, 10.576209, 7.0], [-3.952961, 15.661392, 9.082284], [7.06416, 15.709653, 9.082284], [6.526654, 15.09101, 7.0], [6.781324, 12.85774, 7.0], [4.913313, 9.87735, 16.183426], [4.980533, 12.365343, 12.628284], [2.914963, 13.527799, 16.183426], [4.897328, 7.470898, 14.405855], [2.784931, 8.714894, 12.628284], [7.060959, 6.308442, 16.183426], [2.800916, 11.121346, 14.405855], [7.123772, 8.633354, 12.628284], [4.716061, 2.576452, 16.183426], [4.783281, 5.064445, 12.628284], [2.717711, 6.226901, 16.183426], [4.700076, 0.17, 14.405855], [2.587679, 1.413996, 12.628284], [0.771723, 17.259788, 16.183426], [2.603664, 3.820448, 14.405855], [6.92652, 1.332456, 12.628284], [-1.573174, 13.527799, 16.183426], [-1.505955, 16.015792, 12.628284], [-3.571525, 17.178248, 16.183426], [-1.589159, 11.121347, 14.405855], [-3.701557, 12.365343, 12.628284], [0.574471, 9.958891, 16.183426], [-3.685571, 14.771795, 14.405855], [0.637285, 12.283802, 12.628284], [11.399801, 6.226901, 16.183426], [-1.703207, 8.714894, 12.628284], [9.40145, 9.87735, 16.183426], [11.383816, 3.820449, 14.405855], [9.271418, 5.064445, 12.628284], [0.377219, 2.657993, 16.183426], [9.287404, 7.470897, 14.405855], [0.440033, 4.982905, 12.628284], [5.110565, 17.178248, 16.183426], [11.269768, 1.413996, 12.628284], [9.204198, 2.576453, 16.183426], [5.09458, 14.771795, 14.405855], [2.982183, 16.015792, 12.628284], [7.258211, 13.609339, 16.183426], [9.090152, 0.169999, 14.405855], [7.321024, 15.934251, 12.628284]]}, "relaxed": {"symbols": ["P", "P", "P", "P", "P", "P", "P", "P", "P", "P", "P", "P", "P", "P", "P", "P", "P", "P", "P", "P", "P", "P", "P", "P", "P", "P", "P", "P", "P", "P", "P", "P", "P", "P", "P", "P", "P", "P", "P", "P", "P", "P", "P", "P", "P", "P", "P", "P", "P", "P", "P", "P", "P", "P", "P", "P", "P", "P", "P", "P", "P", "P", "P", "P", "I", "I", "I", "Sb", "I", "I", "Sb", "I", "I", "I", "I", "Sb", "I", "I", "Sb", "I", "I", "I", "I", "Sb", "I", "I", "Sb", "I", "I", "I", "I", "Sb", "I", "I", "Sb", "I", "I", "I", "I", "Sb", "I", "I", "Sb", "I"], "cell": [[13.170227, 0.0, 0.0], [-6.091984, 18.252244, 0.0], [0.0, 0.0, 23.296826]], "positions": [[10.52117, 1.966472, 9.093707], [8.322694, 2.034031, 9.106638], [7.823647, 1.386123, 7.019798], [1.944757, 17.432534, 7.023547], [8.10827, 4.241106, 9.104543], [5.910162, 4.311476, 9.10824], [5.416646, 3.671372, 7.018932], [5.626424, 1.46451, 7.020878], [5.134118, 0.821545, 9.111539], [2.933027, 0.88621, 9.096419], [2.444875, 0.250883, 7.009006], [-3.439091, 16.296948, 7.02611], [8.673918, 9.946503, 9.120837], [6.470802, 10.020838, 9.116528], [5.982564, 9.372592, 7.025467], [6.191776, 7.1671, 7.027714], [5.700068, 6.523907, 9.119167], [3.495489, 6.596165, 9.117789], [3.011379, 5.94989, 7.027197], [3.217933, 3.742525, 7.026432], [2.727088, 3.100759, 9.116521], [0.524772, 3.173641, 9.115235], [0.037196, 2.528556, 7.024603], [0.24574, 0.323474, 7.028289], [6.832443, 17.926472, 9.117624], [4.631475, 18.004551, 9.113419], [4.142157, 17.362137, 7.022794], [4.351241, 15.154331, 7.019801], [6.265005, 12.229771, 9.114303], [4.060001, 12.293643, 9.100878], [3.577809, 11.655563, 7.008242], [3.784754, 9.446976, 7.0], [3.297906, 8.807957, 9.089465], [1.096003, 8.875789, 9.111628], [0.601418, 8.234032, 7.022376], [0.812956, 6.025512, 7.003387], [0.321686, 5.386338, 9.090472], [11.293077, 5.451566, 9.109282], [10.801351, 4.808662, 7.019808], [11.008125, 2.600845, 7.004802], [3.864038, 14.506045, 9.113531], [1.663922, 14.582946, 9.119646], [1.168262, 13.936329, 7.027585], [1.378031, 11.729285, 7.008822], [0.891917, 11.083373, 9.098267], [-1.309239, 11.156303, 9.120229], [-1.805845, 10.515547, 7.026914], [-1.595867, 8.308447, 7.012608], [-2.086183, 7.658193, 9.098332], [8.884181, 7.732896, 9.117639], [8.3907, 7.093462, 7.025148], [8.604321, 4.88668, 7.018129], [1.45221, 16.794531, 9.113748], [-0.745669, 16.865671, 9.097888], [-1.242021, 16.216644, 7.010285], [-1.029545, 14.009328, 7.030706], [-1.525515, 13.370055, 9.124244], [-3.727429, 13.44547, 9.098166], [-4.212758, 12.796826, 7.009402], [9.166186, 10.589811, 7.026085], [-3.931875, 15.653796, 9.116644], [7.035183, 15.717293, 9.09087], [6.550574, 15.079082, 7.002903], [6.758089, 12.870672, 7.021315], [4.901021, 9.899831, 16.291456], [4.958085, 12.319879, 12.731721], [2.943426, 13.575645, 16.27993], [4.912767, 7.456988, 14.505603], [2.787585, 8.687975, 12.72644], [7.090516, 6.311901, 16.266134], [2.782015, 11.132923, 14.509464], [7.096228, 8.626159, 12.728471], [4.70512, 2.597584, 16.292289], [4.751774, 5.016854, 12.717954], [2.748385, 6.275727, 16.281595], [4.721775, 0.156255, 14.503886], [2.595044, 1.397159, 12.716016], [0.79918, 17.264122, 16.265313], [2.590775, 3.827463, 14.510337], [6.892976, 1.321371, 12.726678], [-1.584518, 13.552721, 16.296826], [-1.54322, 15.964658, 12.719508], [-3.543735, 17.222511, 16.279837], [-1.579904, 11.110175, 14.501719], [-3.682815, 12.335029, 12.708228], [0.609179, 9.963179, 16.268102], [-3.68952, 14.78292, 14.508966], [0.602872, 12.288343, 12.738941], [-1.780419, 6.245711, 16.292307], [-1.734743, 8.678572, 12.717165], [9.430507, 9.924162, 16.280269], [11.395319, 3.816504, 14.506777], [9.286034, 5.04786, 12.704354], [0.40937, 2.661197, 16.26777], [9.272039, 7.483465, 14.498765], [0.408923, 4.980539, 12.742193], [5.098138, 17.199015, 16.293912], [11.245502, 1.359597, 12.73186], [9.232358, 2.622899, 16.279374], [5.109145, 14.761941, 14.50857], [2.996726, 15.997351, 12.702549], [7.283842, 13.611639, 16.268566], [9.076639, 0.180008, 14.499529], [7.297535, 15.934657, 12.749279]]}}, "notes_on_the_results": {"warnings": ["One barrier is too near zero for this method to settle the type of alignment."]}, "run_times": ["r²SCAN+rVV10 relaxation of a free sheet in VASP, on 10×7 k-points (4 atoms): 327 s on 16 vCPUs (Intel Xeon).", "r²SCAN and HSE06 bands of a free sheet in VASP, on 14×10 k-points (4 atoms): 232 s on 16 vCPUs (AMD EPYC).", "r²SCAN bands of a free sheet with spin–orbit coupling in VASP, on 42×30 k-points (4 atoms): 852 s on 16 vCPUs (AMD EPYC).", "r²SCAN+rVV10 relaxation of a free sheet in VASP, on 5×5 k-points (8 atoms): 1,264 s on 16 vCPUs (Intel Xeon).", "r²SCAN and HSE06 bands of a free sheet in VASP, on 6×6 k-points (8 atoms): 118 s on 60 vCPUs (AMD EPYC).", "r²SCAN bands of a free sheet with spin–orbit coupling in VASP, on 6×6 k-points (8 atoms): 300 s on 60 vCPUs (Intel Xeon).", "r²SCAN+rVV10 search for the stack's spacing in VASP, on 2×2 k-points (104 atoms): 10,583 s on 60 vCPUs (AMD EPYC).", "r²SCAN+rVV10 relaxation of the stack in VASP, on 2×2 k-points (104 atoms): 13,558 s on 60 vCPUs (AMD EPYC).", "r²SCAN+rVV10 energy and dipole of the stack in VASP, on 2×2 k-points (104 atoms): 1,186 s on 60 vCPUs (AMD EPYC).", "r²SCAN+rVV10 energy and dipole of the stack's lower sheet in VASP, on 2×2 k-points (64 atoms): 2,968 s on 60 vCPUs (AMD EPYC).", "r²SCAN+rVV10 energy and dipole of the stack's upper sheet in VASP, on 2×2 k-points (40 atoms): 481 s on 60 vCPUs (AMD EPYC)."]}